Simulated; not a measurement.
{"formula": "WO3", "space_group": "P-42_1m", "property": "point defect", "of": {"defect": "Cl on O's site", "site": ["O", "4e", 0.2437, 0.7437, 0.5093]}, "method": {"name": "HSE06 supercell at one k-point, with the atoms held where r²SCAN left them after a search in PBEsol, and corrected for its size", "program": "VASP 6.6.1, with our DFT code for the band gap and the permittivities, and pydefect 0.10.1 for the correction", "known_error": "Twenty donors' levels were 0.13 eV from measured ones on average, but the eight deeper than 0.1 eV were 0.3 off and the worst 1.2."}, "notes": ["Charges from +1 to −1 were calculated, in a supercell of 64 atoms whose images lie 10.7 Å apart. There, at one mean-value k-point, away from Γ, VASP relaxed nine defect structures with PBEsol, and then, with r²SCAN, the best at each charge that the defect held. A relaxation stops, often at its first step in the second functional, once it is predicted to gain under 4 meV more in the first or 8 meV in the second, and that gain is counted. One that runs out of steps may have up to 50 meV left. The size correction (after Kumagai and Oba) uses a static permittivity of 11 to 32 by axis. Of two sites it is on the one that is lowest at a charge of +1, by 0.41 eV in PBEsol. Its other charges were started only there, and on another site its levels may differ.", "Only the nearest neighbours are listed, so longer bonds may be left out.", "A shallow level's depth isn't the hybrid's own, since the model takes its mass and permittivity from the study in r²SCAN. In such a compound of W, HSE06's gap may be too wide as well as too narrow, and the levels' depths err with it.", "The remaining notes are on the crystal's structure and ground state.", "The gap in r²SCAN is typically 20 to 30% too narrow, by our tests."], "caution": "Some of these results are doubtful; see the notes after them.", "values": {"host_band_gap_eV": 2.48, "stable_charges": [1, 0], "further_charges_may_be_stable": true, "transition_levels": [{"charges": "+1/0", "above_valence_band_eV": 2.47, "below_conduction_band_eV": 0.01, "kind": "shallow donor"}]}, "structure": {"cell": {"a": 7.563, "c": 3.901}, "sites": [["W", "4e", 0.2309, 0.7309, 0.0599], ["O", "4e", 0.2437, 0.7437, 0.5093], ["O", "8f", 0.0057, 0.2509, 0.005]], "relaxed_in": "r²SCAN", "starting_structure": "a calculated one from the Materials Project"}, "ground_state": {"method": "r²SCAN", "program": "our DFT code", "energy_above_hull_meV_per_atom": 0, "magnetic_order": "none"}, "notes_on_the_results": {"notes": ["The perfect crystal gains by a distortion that a defect or a carrier set off in another calculation, so it is probably unstable at 0 K, and these numbers are for the undistorted form.", "VASP then ran HSE06 on two of the defect's structures and on the perfect cell, with the atoms held. Those are the states that were stable in r²SCAN or might become so, and the hybrid hasn't tested any other charge. The valence-band top is the perfect cell's highest level, moved by r²SCAN's step from its k-point to the true top, and the gap of 2.5 eV is HSE06's by our DFT code. These values leave out spin–orbit coupling, which narrows the ground state's gap by 0.07 eV.", "As the Fermi level rises through the gap, the defect's charge goes from +1 to 0. (+1/0) is shallow: no deeper state of its electron was found, and a hydrogen-like model with a calculated band mass of 0.38 free-electron masses binds it by roughly 0.011 eV. No negative state was found to be stable in the gap.", "Counting from the valence-band top, the study from r²SCAN's energies, in the same gap, has (+1/0) shallow, about 0.011 eV from the conduction-band bottom by a hydrogen-like model.", "At a charge of +1, it has 2 W at 2.40 to 2.45 Å and 4 O at 2.70 to 2.74 Å, where O had 2 W at 1.76 to 2.15 Å and 4 O at 2.68 to 2.76 Å, and lies 0.8 Å off the site.", "In HSE06 some of the charge is in a band at a charge of 0, so that state is left out.", "At a charge of −1 the extra electrons spread widely from each of the search's usual starting structures that settled in PBEsol, whose conduction band lies too low. So four distorted starting structures were relaxed again at a k-point where that band lies 0.43 eV higher. None gave a settled structure with those electrons localised in the gap. A DX centre isn't ruled out.", "These further numbers aren't settled. A state at a charge of 0 isn't counted, since some of the charge is in a band. If it is counted, then by HSE06's own states, at +1 and 0, (+1/0) lies 0.39 eV inside the conduction band. The energy of so spread an electron depends on the cell. At its one k-point, the perfect crystal's lowest empty level lies 0.40 eV above the conduction-band bottom, and the electron gains up to 0.15 eV by exchange with itself.", "Another form of this crystal is 4 meV per atom lower, so this one may be unstable to a distortion that this supercell can't hold."]}, "run_times": {"this_property": ["Our DFT code, r²SCAN single point (16 atoms, 54 k-points): 10 s on 4 vCPUs (AMD EPYC).", "Our DFT code, HSE06 single point with band energies (16 atoms, 54 k-points, bands at 1 k-point): 31 s on 16 vCPUs (AMD EPYC).", "Our DFT code, r²SCAN single point with band energies (16 atoms, 108 k-points, bands at 4 k-points): 14 s on 4 vCPUs (AMD EPYC).", "Our DFT code, r²SCAN DFPT Γ-point phonons, permittivity and Born charges with their ground state (16 atoms, 72 k-points, further k-points of its own for the field's response): 56 s on 16 vCPUs (AMD EPYC).", "pydefect, finite-size charge corrections, 11 runs: 2 to 3 s each on 4 vCPUs (AMD EPYC), summing to 25 s.", "Its runs, timed or not, include those on the perfect crystal, and the semilocal search for the defect's structures."]}}